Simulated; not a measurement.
{"formula": "FePd3Au", "space_group": "C2/c", "property": "orbital make-up of the electronic states", "method": {"name": "r²SCAN, with Löwdin's projections of the states", "program": "our DFT code", "known_error": "In our tests on 61 crystals, our DFT code and VASP agreed within 0.05 eV on a centre and 1 point on a share nine times in ten, but another choice of orbitals often changes a share by 10 to 60% of itself, and typically moves a centre by 0.1 eV, or by 0.3 for an early metal's d and 0.7 for a metal's p."}, "notes": ["Our DFT code projects the states on free atoms' orbitals, made orthogonal by Löwdin's method, and our own script averages over energy, so counts and shares are approximate.", "A shell's centre is the mean energy of the middle 80% of its filled states, over all its element's atoms, and its marks are the means around their 10% and 90% points. Its count includes its share of the bonds, so a formally empty shell has one too.", "Energies are from the Fermi level, and states are counted down to −12 eV. A shell may have gaps between its marks, so its centre is a mean and needn't be a level. Weight in a distant band can pull a mark far out, and the centre too.", "Densities of states are of both spins, and are converged to about 5%, except beside narrow peaks and in dips. Those at the Fermi level are averaged over about 0.1 eV, so beside a steep edge they take in its tail.", "The rest of the states lies in shells that aren't named, such as most elements' outer s, or in no orbital, as between the atoms. Most metals' empty p shells aren't projected on, so their neighbours' counts and shares take in part of that weight.", "These states are calculated without spin–orbit coupling, which would split Au 5d.", "The remaining notes are on the crystal's structure and ground state.", "r²SCAN puts the magnetic metals Cr, Fe and Co too low in energy beside many of their compounds, so one that has been made can seem unstable, most of all where that element is among its competing phases.", "r²SCAN can give a metal moments that are too large, or that the real one lacks, and can choose the wrong order."], "values": {"filled_shells": {"Fe 3d": {"electrons_per_atom": 6.4, "centre_eV": -3.85, "lower_mark_eV": -5.6, "upper_mark_eV": -1.0}, "Pd 4d": {"electrons_per_atom": 9.4, "centre_eV": -2.7, "lower_mark_eV": -5.1, "upper_mark_eV": -0.9}, "Au 5d": {"electrons_per_atom": 9.7, "centre_eV": -4.59, "lower_mark_eV": -5.9, "upper_mark_eV": -1.8}}, "states_at_the_fermi_level_per_eV_per_atom": 0.58, "mean_states_per_eV_per_atom_in_ranges_from_the_fermi_level": {"−1.5 to 0 eV": 1.16, "−0.3 to 0 eV": 0.6, "0 to 0.3 eV": 0.55, "0 to 1.5 eV": 0.71}, "shares_at_the_fermi_level_percent": {"Pd 4d": 40, "Fe 3d": 29, "Au 5d": 5, "the rest": 25}, "states_at_the_fermi_level_per_eV_per_atom_of_its_element": {"Fe 3d": 0.85, "Pd 4d": 0.39, "Au 5d": 0.15}}, "structure": {"cell": {"a": 4.776, "b": 13.852, "c": 4.777, "beta": 108.14}, "sites": [["Fe", "4e", 0, 0.1466, 0.25], ["Pd", "4e", 0, 0.5525, 0.25], ["Pd", "4e", 0, 0.7504, 0.25], ["Pd", "4e", 0, 0.9503, 0.25], ["Au", "4e", 0, 0.3485, 0.25]], "relaxed_in": "r²SCAN", "starting_structure": "a calculated one from the Alexandria database"}, "ground_state": {"method": "r²SCAN", "program": "our DFT code", "energy_above_hull_meV_per_atom": 31, "magnetic_order": "ferromagnetic"}, "notes_on_the_results": {"notes": ["Within 1.5 eV of the Fermi level the density of states, per eV and atom and averaged over about 0.1 eV, is highest (1.63) at the lower end of that range. Within 1.5 eV of the Fermi level it is lowest (0.39) at the upper end of that range."]}, "run_times": {"this_property": ["Our DFT code, r²SCAN single point with density of states (10 atoms, 8×8×8 k-mesh, 15×15×15 k-mesh for the density of states, spin-polarised): 1.9 min on 16 vCPUs (AMD EPYC)."]}}